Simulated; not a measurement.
{"formula": "NiSc6S4", "space_group": "Cmcm", "property": "optical response and colour of a metal", "method": {"name": "r²SCAN", "program": "dft", "known_error": "In our tests on 21 metals, its reflectance near 633 nm missed the measured one by 4 percentage points in the median, but by 19 to 28 in copper, TiN and AuAl₂, and in an earlier test by 38 in VN."}, "notes": ["The spectrum is that of independent particles, without local fields or spin–orbit coupling. The free electrons' damping isn't calculated, but taken as 0.1 eV. The transitions between bands are smeared by 0.1 eV, and their lifetimes, which would smooth peaks and dips, are left out.", "A reflectance is a flat surface's at normal incidence, and the colour is that of its mirror reflection in daylight. They and ε are means over polarisations. The film is free-standing and has that mean ε, and the sunlight is AM1.5G. The sphere is far smaller than the wavelength, and a value for a range is a mean over photon energy.", "The lowest plasmon is taken as the first energy at which ε₁ rises through zero with an ε₂ under 2, or under 5 if that zero is sharp. The strongest peak of energy loss can lie far higher. Over 8 eV ε₁ often grazes zero, so the plasmon can be many eV wide, and another zero could have counted. Its energy hasn't been tested against measurement."], "values": {"unscreened_plasma_energy_of_free_electrons_eV": 2.33, "least_unscreened_plasma_energy_over_polarisations_eV": 2.05, "polarisation_of_plasmon_and_onset": "along a", "lowest_plasmon_eV": 12.34, "interband_onset_eV": null, "reflectance_percent": {"450 nm": 35, "550 nm": 42, "633 nm": 50, "650 nm": 52}, "permittivity_at_633_nm": {"ε1": -3.4, "ε2": 9.3}, "interband_ε2": {"0.5 eV": 68, "0.75 eV": 36, "1 eV": 32, "1.25 eV": 27, "1.5 eV": 17, "2 eV": 9.1, "3 eV": 6.4, "5 eV": 5.4}, "plasmonic_quality_−ε1/ε2_at_633_nm": 0.37, "colour_CIELAB": {"L*": 72, "a*": 4, "b*": 10, "C*": 11}, "sunlight_absorbed_by_an_opaque_piece_percent": 46, "daylight_through_a_10_nm_film_percent": 46, "width_of_hyperbolic_range_eV": 0.0, "absorption_of_a_small_sphere_in_water_um2_per_um3": {"400 to 700 nm": 29, "700 to 1350 nm": 7.1}, "mean_interband_ε2_from_800_to_2500_nm": 33}, "structure": {"cell": {"a": 3.591, "b": 12.038, "c": 18.669}, "sites": [["Ni", "4c", 0, 0.1662, 0.25], ["Sc", "4a", 0, 0, 0], ["Sc", "4c", 0, 0.8217, 0.25], ["Sc", "8f", 0, 0.274, 0.0914], ["Sc", "8f", 0, 0.4417, 0.6675], ["S", "8f", 0, 0.0845, 0.6256], ["S", "8f", 0, 0.3591, 0.5395]], "relaxed_in": "r²SCAN", "starting_structure": "a guess, made by putting other elements into another crystal's structure, and relaxing or resizing it with learned potentials"}, "ground_state": {"method": "r²SCAN", "program": "dft", "energy_above_hull_meV_per_atom": 3, "magnetic_order": "none"}, "notes_on_the_results": {"notes": ["The free electrons' plasma energy is 2.33 eV (2.8 along a, 2.1 along b and 2.1 along c). The plasmon is given for light polarised along a, where the crystal conducts best. That polarisation's ε₁ first rises through zero at 2.66 eV, but with an ε₂ of 6.5 that is too damped to count as a plasmon. The lowest zero that is sharp, or has little loss, is the plasmon at 12.34 eV.", "Up to 8 eV, the mean ε₂ of the transitions between bands has a local peak of 6.3 at 6.6 eV. For light polarised along a, the ε₂ of the transitions between bands is already over 1 at 0.3 eV, the lowest energy that is looked at, so no onset is given. A clear window, in which it stays under 1 just above the plasmon, is looked for only where the plasmon lies under 5 eV.", "At 633 nm, depending on the polarisation, it reflects 45% along a, 51% along b and 54% along c, a contrast of 10 points by the unrounded values.", "The absorption of a small sphere of it in water has no strong, clear peak between 0.5 and 5 eV. The sphere's plasmon needs ε₁ near −3.5 and a small ε₂.", "From 7.17 eV to 8 eV, the highest that is looked at, ε₁ is negative for one polarisation and positive for another, and that is the widest of several such stretches. But to count as hyperbolic it has to be larger in size than ε₂ in both, and no such range is 0.05 eV wide. Within that stretch it comes nearest at 7.63 eV, where ε is −0.39 + 5.0i along a, −0.78 + 5.6i along b and 0.79 + 5.7i along c."]}, "run_times": {"this_property": ["r²SCAN single point with independent-particle optics (22 atoms, 160 k-points, 298 bands, k·p interpolation between the k-points): 2.5 min on 16 vCPUs (AMD EPYC)."]}}